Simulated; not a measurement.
{"formula": "NaSc(SeO3)2", "space_group": "Pnma", "property": "relaxed structure and ground state", "method": {"name": "revPBE+D3", "program": "dft", "in_general": "The crystal is relaxed with density functional theory in a plane-wave PAW code, using revPBE+D3, with spin. That is revPBE, a GGA functional, with the D3(BJ) correction for dispersion forces. DFT starts from a learned potential's guess (PET-MAD or PET-OMat) where that lies near the starting structure, and from the starting structure too where the guess goes far. A few collinear magnetic orders are tried wherever a moment survives, and the relaxation keeps the starting symmetry unless such an order lowers it. All this is at 0 K, for perfectly ordered crystals, without zero-point energy, spin–orbit coupling or a Hubbard U."}, "values": {"volume_Å3_per_atom": 14.32, "density_g_per_cm3": 3.73, "formation_energy_eV_per_atom": -1.702, "band_gap_eV": 3.85, "least_direct_gap_eV": 3.91, "magnetic_order": "none"}, "structure": {"cell": {"a": 12.64, "b": 5.537, "c": 8.186}, "sites": [["Na", "4c", 0.1144, 0.25, 0.0103], ["Sc", "4c", 0.4033, 0.25, 0.2018], ["Se", "4c", 0.2055, 0.25, 0.4964], ["Se", "4c", 0.4255, 0.25, 0.7836], ["O", "4c", 0.3361, 0.25, 0.4373], ["O", "4c", 0.478, 0.25, 0.9768], ["O", "8d", 0.0077, 0.5114, 0.1957], ["O", "8d", 0.2106, 0.0067, 0.6274]], "relaxed_in": "revPBE+D3", "starting_structure": "a measured one from the Crystallography Open Database", "before_relaxation": {"space_group": "Pnma", "cell": {"a": 12.807, "b": 5.465, "c": 8.141}, "sites": [["Na", "4c", 0.1139, 0.25, 0.0119], ["Sc", "4c", 0.4001, 0.25, 0.1999], ["Se", "4c", 0.2076, 0.25, 0.4948], ["Se", "4c", 0.4312, 0.25, 0.7818], ["O", "4c", 0.3338, 0.25, 0.4359], ["O", "4c", 0.4751, 0.25, 0.9762], ["O", "8d", 0.0029, 0.5123, 0.1993], ["O", "8d", 0.2102, 0.0089, 0.6233]]}}, "measured": ["Measured at 298 K: a = 12.807 Å, b = 5.465 Å and c = 8.141 Å (Song and Ok, Inorganic Chemistry, 2015; COD 4342919). The relaxed volume is 0.6% larger. In the measured cell, the relaxed fractional coordinates put every atom within 0.08 Å of its measured place."], "notes_on_the_results": {"notes": ["Relaxed NaSc(SeO₃)₂: space group Pnma, 40 atoms in the primitive cell, 14.32 Å³ per atom, 3.73 g/cm³", "Neighbours: Na has 8 O at 2.49 to 2.90 Å. Sc has 6 O (1 at 2.07, 3 at 2.11 and 2 at 2.13 Å) [ScO₆ octahedron, angles 84 to 95°]. Se1 and Se2 have 3 O at 1.71 to 1.73 Å [SeO₃ trigonal pyramid]. O1 has 1 Se at 1.72 Å, 1 Sc at 2.11 Å (Se–O–Sc 130°) and 2 Na at 2.90 Å. O2 has 1 Se at 1.71 Å and 1 Sc at 2.07 Å (Se–O–Sc 130°). O3 has 1 Se at 1.73 Å, 1 Sc at 2.13 Å (Se–O–Sc 131°) and 2 Na at 2.49 and 2.64 Å. O4 has 1 Se at 1.72 Å, 1 Sc at 2.11 Å (Se–O–Sc 133°) and 1 Na at 2.80 Å. The shortest Na–Sc distance is 3.56 Å.", "Formation energy: −1.702 eV per atom, from bcc Na (space group Im-3m), hcp Sc (space group P6_3/mmc), trigonal Se (space group P3_121) and O₂ molecules.", "Magnetism: no moments survive from a start with parallel spins.", "Band gap (revPBE+D3): 3.85 eV, indirect, from Γ to the zone-boundary point k = (0, 0, 0.5). The least direct gap is 3.91 eV, at a point near k = (0.11, 0.06, 0). Here k is in the reciprocal axes of the conventional cell."]}, "run_times": {"this_calculation": ["The learned potential PET-MAD, first guess at the structure, which DFT may not use (40 atoms): 17 s on 4 vCPUs (AMD EPYC).", "revPBE+D3 single point (40 atoms, 24 k-points, spin-polarised): 32 s on 4 vCPUs (AMD EPYC).", "revPBE+D3 single point (40 atoms, 105 k-points): 11 s on 16 vCPUs (AMD EPYC).", "revPBE+D3 relaxation (40 atoms, 24 k-points, 6 steps): 14 s on 16 vCPUs (AMD EPYC).", "revPBE+D3 single point with band energies, 4 runs (40 atoms, 16 k-points): from 8 s (bands at 14 k-points) to 17 s (bands at 59 k-points) on 16 vCPUs (AMD EPYC), summing to 45 s.", "s-dftd3, D3 dispersion energies at several volumes (40 atoms): 1 s on 4 vCPUs (Intel Xeon).", "Together these used 22 vCPU-minutes."]}}